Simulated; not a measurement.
{"formula": "Y2ZnSi2", "space_group": "C2/m", "property": "relaxed structure and formation energy", "method": {"name": "r²SCAN", "program": "dft", "known_error": "On alloys and other crystals with few anions or none in our tests, it missed measured formation enthalpies by 0.05 eV per atom and volumes by 1.5% on average. Its competing phases and elements may have used any of our builds. Put on one zero, their energies agreed within 0.13 meV per atom in nine of ten, but about one magnetic run in fifty ended in another state."}, "notes": ["A learned potential took the relaxation's first steps, and DFT finished it. No distortion of lower symmetry was looked for, except any that an order of spins or orbitals brings, so the crystal may be unstable against one.", "The hull is built from a list of measured and predicted phases of these elements, in the same method. Most of those were relaxed by a learned potential and then loosely by DFT, which in a few left the potential's cell as it was.", "In our tests the cohesive energies of 22 transition metals missed by 0.4 eV per atom on average, and a compound carries its elements' errors in proportion.", "The states at the Fermi level are averaged over about 0.1 eV.", "A label such as Y1 counts that element's sites, in the structure's order.", "The formation energy is relative to hcp Y (ferromagnetic in r²SCAN, unlike the real metal; the moments lower that metal by about 40 meV per Y atom), hcp Zn and diamond Si."], "values": {"formation_energy_eV_per_atom": -0.736, "energy_above_hull_meV_per_atom": 61, "cohesive_energy_eV_per_atom": 4.55, "band_gap_eV": 0.0, "states_at_fermi_level_per_eV_per_atom": 0.54, "unenhanced_sommerfeld_coefficient_mJ_per_K2_per_mol_of_atoms": 1.28, "density_g_per_cm3": 4.86, "volume_Å3_per_atom": 20.46, "magnetic_order": "none", "dimensions_of_bonding": 3, "is_polar": false, "nearest_neighbours_Å": {"Si–Si": 2.32, "Zn–Si": 2.4, "Y–Si": 2.92, "Y–Zn": 2.98}, "neighbours": {"Y1": "6 Si at 2.92 to 3.09 Å, 2 Zn at 2.98 Å and 3 Y (2 at 3.45 and 1 at 3.54 Å)", "Y2": "4 Zn (1 at 3.03, 2 at 3.13 and 1 at 3.16 Å) and 7 Si at 3.06 to 3.18 Å", "Zn": "3 Si (2 at 2.40 and 1 at 2.44 Å) and 6 Y at 2.98 to 3.16 Å", "Si1": "1 Si at 2.32 Å, 2 Zn at 2.40 Å and 6 Y at 2.97 to 3.18 Å", "Si2": "1 Zn at 2.44 Å, 1 Si at 2.49 Å (Zn–Si–Si 104°) and 7 Y (2 at 2.92, 1 at 3.06 and 4 at 3.09 Å)"}, "lowest_mixture_of_other_formulas": [{"formula": "YZnSi", "space_group": "P6_3/mmc", "share_of_atoms": 0.6, "formation_energy_eV_per_atom": -0.727, "structure_is_by_analogy": true}, {"formula": "YSi", "space_group": "Cmcm", "share_of_atoms": 0.4, "formation_energy_eV_per_atom": -0.9, "structure_is_from": "the Materials Project"}], "energy_above_that_mixture_meV_per_atom": 61}, "structure": {"cell": {"a": 10.648, "b": 4.177, "c": 10.424, "beta": 118.07}, "sites": [["Y", "4i", 0.1053, 0, 0.41], ["Y", "4i", 0.2905, 0, 0.8469], ["Zn", "4i", 0.4437, 0, 0.1905], ["Si", "4i", 0.0389, 0, 0.9128], ["Si", "4i", 0.3824, 0, 0.3889]], "relaxed_in": "r²SCAN", "before_relaxation": {"source": "a calculated one from the Alexandria database", "space_group": "C2/m", "cell": {"a": 10.646, "b": 4.203, "c": 10.486, "beta": 118.72}, "sites": [["Y", "4i", 0.1042, 0, 0.4098], ["Y", "4i", 0.292, 0, 0.8452], ["Zn", "4i", 0.4403, 0, 0.1896], ["Si", "4i", 0.0395, 0, 0.9134], ["Si", "4i", 0.38, 0, 0.3895]]}}, "notes_on_the_results": {"notes": ["Another structure of this formula, one built by analogy with a form of Y₂MgSi₂, in space group P4/mbm, lies 9 meV per atom above the crystal.", "No lower state came from starting with parallel or opposed spins. The first, coarse run had moments, which died in the relaxation."]}, "run_times": {"relaxation_and_ground_state": ["The learned potential PET-MAD, first guess at the structure, which DFT may not use (10 atoms): 12 s on 4 vCPUs (AMD EPYC).", "r²SCAN single point, 4 runs (10 atoms): from 16 s (196 k-points, light settings) to 31 s (64 k-points, spin-polarised) on 4 vCPUs (Intel Xeon), summing to 79 s.", "r²SCAN single point, 9 runs: from 7 s (10 atoms, 480 k-points) to 26 s (20 atoms, 100 k-points, spin-polarised, light settings) on 16 vCPUs, summing to 2.2 min.", "r²SCAN relaxation, 2 runs (10 atoms, 240 k-points, spin-polarised, 6 steps): 28 to 30 s each on 16 vCPUs.", "r²SCAN single point with band energies (10 atoms, 240 k-points, bands at 282 k-points): 11 s on 16 vCPUs (AMD EPYC).", "Together these used 59 vCPU-minutes."]}}